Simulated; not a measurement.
{"formula": "MnPt8Al2", "space_group": "C2/m", "property": "Bader charges", "method": {"name": "r²SCAN, with Bader's analysis of the density", "program": "our DFT code", "known_error": "In our tests on over 100 crystals, our DFT code's and VASP's mean charges of an element differed by 0.01 e in the median, and by about 0.3 e at most, in perchlorates, where our DFT code's match a calculation with all the electrons."}, "notes": ["Sites are numbered by element in the order of the structure's list, and are given only where an element's atoms differ by 0.05 e or more.", "A Bader charge is not an oxidation state: in a salt it's usually smaller, and in an alloy it also counts how the atoms share the space.", "Our own script averages the atoms' charges, and gives any maximum of the density on a bond between two like atoms of a non-metal or metalloid to those atoms.", "Electrons between the atoms, as in an electride, count as an atom's unless the density has a maximum there.", "The values leave out spin–orbit coupling.", "The remaining notes are on the crystal's structure and ground state.", "r²SCAN can give a metal moments that are too large, or that the real one lacks, and can choose the wrong order."], "values": {"mean_charges_e": {"Mn": 1.1, "Pt": -0.7, "Al": 2.23}, "charges_of_unlike_sites_e": {"Pt1": -0.78, "Pt2": -0.64, "Pt3": -0.89, "Pt4": -0.48}, "mean_basin_volumes_Å3": {"Mn": 10.0, "Pt": 18.1, "Al": 4.7}}, "structure": {"cell": {"a": 13.844, "b": 3.98, "c": 6.264, "beta": 108.22}, "sites": [["Mn", "2a", 0, 0, 0], ["Pt", "4i", 0.1015, 0, 0.4645], ["Pt", "4i", 0.1782, 0, 0.9316], ["Pt", "4i", 0.3519, 0, 0.7879], ["Pt", "4i", 0.4544, 0, 0.2739], ["Al", "4i", 0.2779, 0, 0.3475]], "relaxed_in": "r²SCAN", "starting_structure": "a calculated one from the Alexandria database"}, "ground_state": {"method": "r²SCAN", "program": "our DFT code", "energy_above_hull_meV_per_atom": 78, "magnetic_order": "antiferromagnetic"}, "run_times": {"this_property": ["Our DFT code, r²SCAN single point with Bader charges (22 atoms, 300 k-points, spin-polarised): 2.9 min on 16 vCPUs (Intel Xeon)."]}}